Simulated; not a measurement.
{"layers_of": "Cp", "formula": "C5H5", "series": "Only the coverage changes.", "abbreviations": {"Cp": "cyclopentadienyl, C5H5"}, "face": "NbSi₂(10-12)", "about": "Part of a network of reactions for the thermal atomic layer deposition of NbSi2 on itself. The slab was cut from the crystal at rev-vdW-DF2's lattice (a = 4.810, c = 6.607 Å), and is 7.6 Å thick, with its lowest 52% of atoms held and Si outermost. In rev-vdW-DF2 it had the lowest surface energy, by only 1 to 3%, of 24 endings of 6 low-index faces that aren't polar, each in its smallest cell, at chemical potentials midway between those of the film's equilibria with its two neighbouring solids. In rev-vdW-DF2's tests of this slab with Cl, CO and an adatom, a finer k-mesh than the energies' moved an energy of adsorption by up to 0.006 eV (0.5%), a wider cell (where the site was the same) by 0.01 eV (1.0%), and more held layers by 0.03 eV (2.5%), where the percentages are of those energies' mean size.", "method": "Plane-wave PAW DFT in our DFT code. rev-vdW-DF2 made the structures and vibrations, from starts that learned potentials proposed, and r²SCAN+rVV10, optB88-vdW and RPBE are single points on those structures. optB88-vdW is close kin to rev-vdW-DF2, so their agreement shows little. RPBE has no dispersion, so it binds large fragments too weakly, to the slab and to each other. A star marks what is adsorbed. Energies are electronic, with no zero-point energy unless they say so. PET-MAD ran with D3 dispersion. The slab is Nb36Si80, with its lowest 60 atoms held, in a cell of 2.05 nm² by 27.5 Å, with a dipole correction. Its k-mesh is 2×2 shifted for structures and 2×2 shifted for energies, which are extrapolated from a Gaussian smearing of 0.2 eV. Each energy had a search for lower electronic states. rev-vdW-DF2's also tested for a magnet, and the other methods have spin only where it found one. Each layer is the lowest that was found with every copy whole and touching the slab, and with no atom of the slab over about 1.8 Å from its site. It has to repeat with the cell, so an order that doesn't fit is missed. Copies may not come within bonding distance, of about 1.25 single bonds, except by metal, Si or B atoms, or as bare P. Nothing here tests a layer against breaking up, or against a compound of the film. The cell holds only a few copies, and some counts can't pack evenly in it. So where the binding jumps, and by how much, depends on the cell as well as on the ligand. ", "known_errors": ["Against 9 binding energies of H, O and small molecules on Ru, Rh and Ir, derived from measurements, the mean absolute error was 0.33 eV (29% of the mean size) in rev-vdW-DF2, 0.49 (43%) in r²SCAN+rVV10, 0.33 (29%) in optB88-vdW and 0.29 (25%) in RPBE. In rev-vdW-DF2, all of them were too strong. RPBE's error is mostly that of NH₃ and two alkanes, which it binds too weakly or not at all. In rev-vdW-DF2, 7 differences between them of over 0.2 eV (0.61 on average) were 25% off, and 100% had the right sign. So rev-vdW-DF2 missed our pass mark (0.2 eV and 25%, with differences under 50% off and 85% right in sign). Trends between faces are barely tested. No measured case had a halogen, a precursor or a large ligand, or was on Mo or a compound.", "Against the 7 densest layers seen in vacuum on Ru and Rh, the mean absolute error was 0.10 of a layer (17% of the mean size) in rev-vdW-DF2, 0.14 (23%) in r²SCAN+rVV10, 0.10 (17%) in optB88-vdW and 0.08 (14%) in RPBE. Ours end where one more molecule binds by under 30 kT, partly at assumed temperatures, and Cl's and Br's were 56% and 31% too dense in rev-vdW-DF2, though slow sticking may limit the measured ones. Against 2 measured falls of binding with coverage on Ru, the mean absolute error was 0.18 eV (41% of the mean size) in rev-vdW-DF2, 0.15 (34%) in r²SCAN+rVV10, 0.18 (40%) in optB88-vdW and 0.07 (16%) in RPBE. So rev-vdW-DF2 met our pass mark (20% in the layers, and 0.2 eV and 50% in the falls). No measured case was of a large ligand, or on Mo or a compound.", "For 42 random fragments and faces, a search twice as long from another seed differed by 0.010 eV a copy on average over 216 counts (4% of their mean change with coverage), and 0.24 at worst, where no atom of the slab had moved by over 0.8 Å. Where one had, it was 0.037 eV a copy on average over 69 counts (11% of their mean change with coverage), and 0.23 at worst.", "In 54 random cases with no spin in the narrower cells, VASP's r²SCAN+rVV10 gave the changes in a copy's mean energy with coverage within 0.011 eV of this program's on average (2.4% of their mean size), and 0.05 eV at worst."], "search": "At each count the learned potential PET-MAD began 64 to 112 relaxations, of ordered and random arrangements and of changes to the lowest. Another learned potential also ranked the lowest, with short anneals. DFT relaxed up to 5 of each count, and a lower one may exist.", "reaction": "5 CH4(g) → (Cp)* + 7.5 H2(g)", "how_to_read": "A further copy's energy is the mean for those added since the row before. Structures have z from the clean slab's highest atom, and leave out H. Distances between copies leave out H.", "clean_face_in_rev-vdW-DF2": {"sides_Å": [[14.34, 0.0], [-1.43, 14.27]], "repeats_of_its_smallest_cell": 4, "work_function_eV": 4.98, "highest_atoms_Å": "Si 9.18 9.56 -2.35; Si 5.95 6.00 -2.35; Si 2.72 2.43 -2.35; Si 12.40 13.13 -2.35; Si 12.16 8.46 -1.90; Si 8.94 4.89 -1.90; Si 5.71 1.33 -1.90; Si 1.05 12.03 -1.90; Si 13.69 5.47 -1.39; Si 10.46 1.90 -1.39; Si 5.80 12.60 -1.39; Si 2.58 9.03 -1.39; Nb 0.31 1.38 -1.57; Nb 9.99 12.09 -1.57; Nb 6.76 8.52 -1.57; Nb 3.53 4.95 -1.57; Nb 9.81 7.34 -1.20; Nb 6.58 3.77 -1.20; Nb 3.36 0.20 -1.20; Nb 13.04 10.90 -1.20; Nb 11.19 4.46 -0.74; Nb 7.96 0.89 -0.74; Nb 3.31 11.59 -0.74; Nb 0.08 8.02 -0.74; Si 1.16 3.79 -0.66; Si 12.27 0.23 -0.66; Si 7.61 10.93 -0.66; Si 4.39 7.36 -0.66; Si 10.66 9.77 -0.40; Si 7.43 6.20 -0.40; Si 4.20 2.64 -0.40; Si -0.46 13.34 -0.40; Si 12.81 2.60 -0.02; Si 8.15 13.30 -0.03; Si 4.92 9.73 -0.02; Si 1.69 6.17 -0.03; Si 12.15 6.87 0.00; Si 8.92 3.30 0.00; Si 4.26 14.00 0.00; Si 1.03 10.43 0.00"}, "layers": [{"copies": 1, "per_nm²": 0.5, "each_further_copy_eV": {"rev-vdW-DF2": 5.08, "r²SCAN+rVV10": 5.71, "optB88-vdW": 5.08, "RPBE": 6.53, "range": "1.45 eV, 26% of their mean size (0.63 eV without RPBE)", "signs": "agree"}, "in_rev-vdW-DF2": {"copies_by_their_bonds": {"C to 1 Nb (×2); C to 1 Si": 1}, "bonds_to_the_slab_Å": {"C–Nb": "2.63 to 2.78", "C–Si": "1.95"}, "mean_bader_charge_e": -0.64, "work_function_eV": 4.65, "largest_move_of_a_slab_atom_Å": 0.27, "structure_Å": "C -0.52 6.40 2.57; C -0.18 7.71 2.06; C 1.18 7.70 1.68; C 1.68 6.30 1.86; C 0.56 5.58 2.48"}}, {"copies": 2, "per_nm²": 1.0, "each_further_copy_eV": {"rev-vdW-DF2": 5.13, "r²SCAN+rVV10": 5.75, "optB88-vdW": 5.12, "RPBE": 6.58, "range": "1.46 eV, 26% of their mean size (0.63 eV without RPBE)", "signs": "agree"}, "mean_of_all_copies_eV": {"rev-vdW-DF2": 5.11, "r²SCAN+rVV10": 5.73, "optB88-vdW": 5.1, "RPBE": 6.56}, "in_rev-vdW-DF2": {"copies_by_their_bonds": {"C to 1 Nb (×2); C to 1 Si": 2}, "bonds_to_the_slab_Å": {"C–Nb": "2.64 to 2.77", "C–Si": "1.96"}, "to_the_nearest_other_copy_Å": "7.59", "mean_bader_charge_e": -0.65, "work_function_eV": 4.37, "largest_move_of_a_slab_atom_Å": 0.28, "structure_Å": "C 10.61 2.84 2.57; C 10.96 4.15 2.06; C 12.31 4.13 1.68; C 12.81 2.72 1.86; C 11.69 2.01 2.48; C 2.72 9.98 2.57; C 3.08 11.28 2.06; C 4.43 11.26 1.68; C 4.93 9.86 1.86; C 3.80 9.14 2.48"}}, {"copies": 3, "per_nm²": 1.5, "each_further_copy_eV": {"rev-vdW-DF2": 5.46, "r²SCAN+rVV10": 6.19, "optB88-vdW": 5.4, "RPBE": 6.98, "range": "1.58 eV, 26% of their mean size (0.79 eV without RPBE)", "signs": "agree"}, "mean_of_all_copies_eV": {"rev-vdW-DF2": 5.22, "r²SCAN+rVV10": 5.88, "optB88-vdW": 5.2, "RPBE": 6.7}, "in_rev-vdW-DF2": {"copies_by_their_bonds": {"C to 1 Nb (×2); C to 1 Si": 2, "C to 1 Si": 1}, "bonds_to_the_slab_Å": {"C–Nb": "2.64 to 2.77", "C–Si": "1.96 to 2.02"}, "to_the_nearest_other_copy_Å": "4.39 to 5.04", "mean_bader_charge_e": -0.63, "work_function_eV": 4.28, "largest_move_of_a_slab_atom_Å": 0.3, "structure_Å": "C 10.60 2.89 2.57; C 10.98 4.18 2.05; C 12.33 4.12 1.66; C 12.80 2.71 1.86; C 11.67 2.03 2.50; C 2.74 10.01 2.58; C 3.12 11.31 2.06; C 4.46 11.26 1.67; C 4.94 9.85 1.86; C 3.81 9.16 2.49; C 10.63 9.78 1.67; C 12.08 10.05 1.72; C 12.26 11.38 2.06; C 10.98 11.98 2.28; C 10.00 11.03 2.09"}}, {"copies": 4, "per_nm²": 2.0, "each_further_copy_eV": {"rev-vdW-DF2": 5.48, "r²SCAN+rVV10": 6.13, "optB88-vdW": 5.39, "RPBE": 7.04, "range": "1.65 eV, 27% of their mean size (0.74 eV without RPBE)", "signs": "agree"}, "mean_of_all_copies_eV": {"rev-vdW-DF2": 5.29, "r²SCAN+rVV10": 5.94, "optB88-vdW": 5.25, "RPBE": 6.78}, "in_rev-vdW-DF2": {"copies_by_their_bonds": {"C to 1 Nb (×2); C to 1 Si": 2, "C to 1 Nb; C to 1 Si": 1, "C to 1 Si": 1}, "bonds_to_the_slab_Å": {"C–Nb": "2.58 to 2.81", "C–Si": "1.95 to 2.00"}, "to_the_nearest_other_copy_Å": "3.34 to 3.74", "mean_bader_charge_e": -0.64, "work_function_eV": 4.17, "largest_move_of_a_slab_atom_Å": 0.45, "structure_Å": "C 2.92 10.20 2.81; C 3.29 11.43 2.15; C 4.56 11.26 1.59; C 4.98 9.85 1.81; C 3.92 9.28 2.65; C -0.65 6.31 2.53; C -0.29 7.61 2.02; C 1.06 7.59 1.63; C 1.56 6.19 1.82; C 0.44 5.48 2.44; C 6.26 13.86 2.80; C 6.64 15.08 2.15; C 7.93 14.92 1.61; C 8.33 13.50 1.85; C 7.26 12.94 2.67; C -0.62 13.38 1.65; C -0.28 14.73 2.13; C -1.38 15.29 2.72; C -2.46 14.32 2.70; C -2.02 13.18 2.09"}}, {"copies": 5, "per_nm²": 2.4, "each_further_copy_eV": {"rev-vdW-DF2": 5.59, "r²SCAN+rVV10": 6.34, "optB88-vdW": 5.53, "RPBE": 7.24, "range": "1.71 eV, 28% of their mean size (0.81 eV without RPBE)", "signs": "agree"}, "mean_of_all_copies_eV": {"rev-vdW-DF2": 5.35, "r²SCAN+rVV10": 6.02, "optB88-vdW": 5.3, "RPBE": 6.88}, "in_rev-vdW-DF2": {"copies_by_their_bonds": {"C to 1 Nb (×2); C to 1 Si": 2, "C to 1 Si": 2, "C to 1 Nb; C to 1 Si": 1}, "bonds_to_the_slab_Å": {"C–Nb": "2.56 to 2.79", "C–Si": "1.95 to 2.04"}, "to_the_nearest_other_copy_Å": "3.32 to 3.79", "mean_bader_charge_e": -0.64, "work_function_eV": 4.12, "largest_move_of_a_slab_atom_Å": 0.36, "structure_Å": "C 2.78 10.30 2.78; C 3.13 11.53 2.11; C 4.43 11.39 1.59; C 4.88 9.99 1.84; C 3.81 9.40 2.66; C -0.64 6.27 2.52; C -0.30 7.58 2.02; C 1.06 7.58 1.65; C 1.58 6.19 1.83; C 0.46 5.46 2.44; C 6.28 13.86 2.83; C 6.66 15.07 2.15; C 7.95 14.90 1.62; C 8.35 13.48 1.87; C 7.28 12.93 2.69; C -0.62 13.34 1.65; C -0.20 14.67 2.15; C -1.27 15.28 2.73; C -2.41 14.37 2.69; C -2.03 13.21 2.07; C 7.52 6.14 1.69; C 8.97 6.36 1.66; C 9.22 7.68 2.02; C 7.98 8.31 2.34; C 6.96 7.39 2.18"}}, {"copies": 7, "per_nm²": 3.4, "each_further_copy_eV": {"rev-vdW-DF2": 5.67, "r²SCAN+rVV10": 6.31, "optB88-vdW": 5.53, "RPBE": 7.35, "range": "1.82 eV, 29% of their mean size (0.78 eV without RPBE)", "signs": "agree"}, "mean_of_all_copies_eV": {"rev-vdW-DF2": 5.44, "r²SCAN+rVV10": 6.11, "optB88-vdW": 5.37, "RPBE": 7.01}, "in_rev-vdW-DF2": {"copies_by_their_bonds": {"C to 1 Si": 3, "C to 1 Nb; C to 1 Si": 2, "C to 1 Nb (×2); C to 1 Si": 2}, "bonds_to_the_slab_Å": {"C–Nb": "2.58 to 2.80", "C–Si": "1.99 to 2.02"}, "to_the_nearest_other_copy_Å": "3.22 to 3.60", "mean_bader_charge_e": -0.64, "work_function_eV": 4.0, "largest_move_of_a_slab_atom_Å": 0.72, "structure_Å": "C 7.68 -0.49 2.86; C 8.03 0.71 2.15; C 9.25 0.50 1.49; C 9.64 -0.92 1.71; C 8.64 -1.44 2.64; C 10.87 3.08 2.84; C 11.24 4.29 2.16; C 12.48 4.09 1.53; C 12.86 2.67 1.75; C 11.84 2.13 2.64; C -0.27 6.81 2.82; C 0.13 7.99 2.09; C 1.38 7.76 1.52; C 1.76 6.34 1.81; C 0.70 5.85 2.69; C 2.95 10.31 2.83; C 3.33 11.50 2.12; C 4.58 11.27 1.52; C 4.97 9.86 1.79; C 3.93 9.36 2.68; C 7.41 5.88 1.63; C 7.08 7.07 2.45; C 6.11 6.73 3.35; C 5.79 5.32 3.19; C 6.54 4.81 2.18; C 11.04 9.68 1.68; C 11.14 10.99 2.36; C 10.20 11.04 3.35; C 9.47 9.79 3.38; C 9.98 8.96 2.42; C 3.90 2.05 1.51; C 3.16 3.02 2.32; C 2.01 2.42 2.80; C 1.96 1.07 2.35; C 3.08 0.81 1.59"}}, {"copies": 8, "per_nm²": 3.9, "each_further_copy_eV": {"rev-vdW-DF2": 5.77, "r²SCAN+rVV10": 6.5, "optB88-vdW": 5.76, "RPBE": 7.87, "range": "2.11 eV, 33% of their mean size (0.74 eV without RPBE)", "signs": "agree"}, "mean_of_all_copies_eV": {"rev-vdW-DF2": 5.48, "r²SCAN+rVV10": 6.16, "optB88-vdW": 5.42, "RPBE": 7.12}, "in_rev-vdW-DF2": {"copies_by_their_bonds": {"C to 1 Nb; C to 1 Si": 3, "C to 1 Si": 2, "C to 1 Nb (×2); C to 1 Si": 2, "C to 1 Nb and 1 Si; H to 1 Nb": 1}, "bonds_to_the_slab_Å": {"C–Nb": "2.61 to 2.80", "C–Si": "1.99 to 2.03", "H–Nb": "2.17"}, "to_the_nearest_other_copy_Å": "3.19 to 3.49", "mean_bader_charge_e": -0.66, "work_function_eV": 3.9, "largest_move_of_a_slab_atom_Å": 0.52, "structure_Å": "C 4.25 2.31 1.69; C 4.19 3.49 2.59; C 3.18 3.32 3.47; C 2.54 2.04 3.23; C 3.18 1.42 2.19; C 2.88 10.31 2.81; C 3.28 11.50 2.10; C 4.57 11.30 1.58; C 4.96 9.89 1.88; C 3.88 9.37 2.72; C 10.95 3.32 2.83; C 11.36 4.46 2.05; C 12.62 4.17 1.48; C 12.97 2.77 1.84; C 11.91 2.34 2.75; C -0.18 6.71 2.87; C 0.21 7.87 2.13; C 1.44 7.62 1.51; C 1.80 6.21 1.80; C 0.78 5.73 2.71; C 6.20 13.88 2.85; C 6.59 15.07 2.14; C 7.86 14.87 1.59; C 8.26 13.46 1.87; C 7.20 12.94 2.72; C -0.58 12.74 1.50; C -1.25 13.78 2.27; C -2.47 13.29 2.70; C -2.62 11.94 2.25; C -1.50 11.57 1.55; C 10.62 9.02 3.44; C 11.00 8.51 2.23; C 9.93 8.76 1.22; C 8.87 9.45 2.01; C 9.30 9.60 3.30; C 6.84 5.49 1.32; C 8.05 5.38 2.18; C 7.94 6.25 3.23; C 6.65 6.91 3.15; C 5.98 6.45 2.06"}}, {"copies": 9, "per_nm²": 4.4, "each_further_copy_eV": {"rev-vdW-DF2": 7.2, "r²SCAN+rVV10": 8.13, "optB88-vdW": 7.0, "RPBE": 8.91, "range": "1.91 eV, 24% of their mean size (1.13 eV without RPBE)", "signs": "agree"}, "mean_of_all_copies_eV": {"rev-vdW-DF2": 5.67, "r²SCAN+rVV10": 6.37, "optB88-vdW": 5.59, "RPBE": 7.32}, "in_rev-vdW-DF2": {"copies_by_their_bonds": {"C to 1 Si": 5, "C to 1 Nb; C to 1 Si": 2, "C to 1 Nb and 1 Si; C to 1 Si": 1, "C to 1 Nb; C to 1 Nb and 1 Si; C to 1 Si": 1}, "bonds_to_the_slab_Å": {"C–Nb": "2.26 to 2.81", "C–Si": "1.94 to 2.29"}, "to_the_nearest_other_copy_Å": "3.13 to 3.33", "mean_bader_charge_e": -0.69, "work_function_eV": 4.05, "largest_move_of_a_slab_atom_Å": 0.37, "structure_Å": "C 5.42 -1.05 2.95; C 6.36 -0.58 1.92; C 6.76 0.77 2.38; C 6.05 1.08 3.51; C 5.24 -0.06 3.87; C 9.66 8.10 1.62; C 10.26 9.44 1.46; C 11.45 9.43 2.30; C 11.58 8.19 2.88; C 10.48 7.37 2.47; C 2.40 4.13 3.69; C 0.97 4.36 3.74; C 0.64 5.32 2.83; C 1.88 5.77 2.13; C 2.95 4.94 2.73; C 1.53 8.97 1.56; C 0.54 8.70 2.51; C 0.26 9.88 3.24; C 1.07 10.90 2.78; C 1.86 10.43 1.66; C 10.27 2.62 2.35; C 10.29 3.87 1.53; C 11.76 4.20 1.40; C 12.53 2.95 1.82; C 11.52 2.13 2.54; C 1.06 -0.86 1.53; C 0.45 0.39 1.99; C 1.41 1.37 2.05; C 2.69 0.80 1.73; C 2.51 -0.55 1.41; C 7.27 4.25 2.69; C 7.53 5.60 2.58; C 6.72 6.16 1.51; C 5.87 5.04 1.06; C 6.25 3.89 1.75; C 5.52 8.25 3.82; C 4.67 8.87 2.95; C 5.44 9.87 2.16; C 6.83 9.74 2.68; C 6.86 8.79 3.65; C 8.66 12.47 4.13; C 8.05 13.25 3.19; C 8.95 13.38 2.01; C 10.15 12.58 2.39; C 9.95 12.05 3.63"}}, {"copies": 10, "per_nm²": 4.9, "each_further_copy_eV": {"rev-vdW-DF2": 8.06, "r²SCAN+rVV10": 8.98, "optB88-vdW": 7.99, "RPBE": 10.15, "range": "2.16 eV, 25% of their mean size (0.99 eV without RPBE)", "signs": "agree"}, "mean_of_all_copies_eV": {"rev-vdW-DF2": 5.91, "r²SCAN+rVV10": 6.63, "optB88-vdW": 5.83, "RPBE": 7.6}, "in_rev-vdW-DF2": {"copies_by_their_bonds": {"C to 1 Si": 8, "C to 1 Nb; C to 1 Si (×2); C to 2 Nb; H to 1 Nb": 2}, "bonds_to_the_slab_Å": {"C–Nb": "2.40 to 2.49", "C–Si": "1.94 to 2.04", "H–Nb": "2.27"}, "to_the_nearest_other_copy_Å": "2.96 to 3.30", "mean_bader_charge_e": -0.79, "work_function_eV": 4.08, "largest_move_of_a_slab_atom_Å": 0.5, "structure_Å": "C 12.35 11.35 1.25; C 11.32 12.09 0.51; C 11.54 13.56 0.84; C 13.03 13.59 1.21; C 13.33 12.23 1.65; C 4.87 4.96 0.51; C 5.08 6.43 0.84; C 6.56 6.47 1.21; C 6.88 5.12 1.66; C 5.91 4.22 1.25; C 4.31 0.25 2.93; C 2.96 0.15 2.47; C 2.71 1.18 1.59; C 3.92 2.03 1.48; C 4.91 1.33 2.32; C 10.72 7.42 2.96; C 9.37 7.33 2.52; C 9.13 8.34 1.61; C 10.35 9.17 1.48; C 11.34 8.46 2.33; C 8.22 2.89 3.93; C 9.16 4.00 3.94; C 9.86 4.01 2.77; C 9.39 2.89 1.92; C 8.36 2.22 2.75; C 0.26 9.92 3.89; C 1.20 11.03 3.97; C 1.94 11.07 2.83; C 1.50 9.98 1.93; C 0.43 9.29 2.70; C 8.59 11.72 2.62; C 9.55 11.80 3.59; C 9.81 13.20 3.86; C 9.02 13.97 3.06; C 8.21 13.07 2.19; C 2.16 4.58 2.62; C 3.12 4.66 3.59; C 3.37 6.06 3.87; C 2.57 6.82 3.07; C 1.76 5.93 2.19; C 13.85 4.13 3.92; C 14.16 2.74 4.19; C 13.68 1.97 3.18; C 13.00 2.84 2.18; C 13.17 4.21 2.75; C 5.93 11.29 3.91; C 6.25 9.90 4.20; C 5.79 9.12 3.18; C 5.11 9.98 2.17; C 5.25 11.35 2.73"}}, {"copies": 12, "per_nm²": 5.9, "each_further_copy_eV": {"rev-vdW-DF2": 6.95, "r²SCAN+rVV10": 7.44, "optB88-vdW": 6.82, "RPBE": 9.53, "range": "2.71 eV, 35% of their mean size (0.62 eV without RPBE)", "signs": "agree"}, "mean_of_all_copies_eV": {"rev-vdW-DF2": 6.09, "r²SCAN+rVV10": 6.77, "optB88-vdW": 6.0, "RPBE": 7.92}, "in_rev-vdW-DF2": {"copies_by_their_bonds": {"C to 1 Si": 6, "C to 1 Nb and 1 Si; H to 1 Nb": 2, "C to 1 Nb; C to 1 Nb and 1 Si": 2, "C to 1 Nb; C to 1 Si; H to 1 Nb": 2}, "bonds_to_the_slab_Å": {"C–Nb": "2.62 to 2.74", "C–Si": "1.94 to 2.10", "H–Nb": "2.03 to 2.20"}, "to_the_nearest_other_copy_Å": "2.89 to 3.04", "mean_bader_charge_e": -0.65, "work_function_eV": 3.92, "largest_move_of_a_slab_atom_Å": 0.4, "structure_Å": "C 5.52 -0.35 2.93; C 5.84 0.63 3.82; C 6.96 1.38 3.32; C 7.32 0.88 2.10; C 6.44 -0.26 1.77; C 10.14 2.57 2.17; C 9.70 2.72 3.45; C 9.28 4.08 3.64; C 9.44 4.76 2.47; C 10.00 3.86 1.44; C 11.97 6.78 2.93; C 12.28 7.76 3.83; C 13.41 8.51 3.32; C 13.77 8.02 2.10; C 12.89 6.87 1.77; C 1.79 9.87 3.45; C 1.38 11.23 3.63; C 1.55 11.91 2.46; C 2.11 11.00 1.44; C 2.24 9.71 2.17; C 12.83 2.32 4.55; C 12.52 3.66 4.14; C 12.84 3.78 2.82; C 13.36 2.51 2.28; C 13.29 1.61 3.48; C 1.05 5.56 3.88; C 2.00 6.61 4.15; C 2.75 6.84 3.04; C 2.35 5.89 1.98; C 1.24 5.13 2.60; C 4.94 9.45 4.55; C 4.62 10.79 4.14; C 4.94 10.91 2.82; C 5.47 9.64 2.28; C 5.41 8.75 3.48; C 8.92 -1.59 3.87; C 9.88 -0.54 4.16; C 10.63 -0.30 3.05; C 10.23 -1.25 1.98; C 9.12 -2.02 2.60; C 5.42 5.47 2.89; C 5.94 6.23 1.87; C 6.82 5.39 1.04; C 6.54 4.00 1.54; C 5.81 4.12 2.70; C 8.66 9.21 3.06; C 9.68 9.94 2.53; C 10.33 9.18 1.45; C 9.54 7.92 1.39; C 8.57 7.97 2.37; C 11.86 12.60 2.88; C 12.39 13.36 1.87; C 13.27 12.52 1.04; C 12.98 11.13 1.53; C 12.26 11.25 2.69; C 2.21 2.08 3.06; C 3.23 2.81 2.53; C 3.88 2.05 1.45; C 3.09 0.80 1.39; C 2.12 0.84 2.36"}}], "denser_layers": "With 13 copies PET-MAD's relaxations left no such layer: two copies came within bonding distance (32 starts). DFT didn't try that count. So the last row is where the search ended, and a real layer may saturate before or after it.", "unevenness": "In rev-vdW-DF2 these counts lie above patches of a thinner and a denser layer: 10 (0.74 eV a cell). Either the copies gather into islands, or the cell or the search missed a lower arrangement.", "whether_the_methods_agree_on_further_copies": {"margin_eV": 0.05, "on_each_member's_sign": {"agree": 10, "disagree": 0}, "on_each_pair's_order": {"agree": 41, "disagree": 2, "too_close_to_tell": 2}}, "run_times": ["a search for a fragment's layers with the learned potential PET-MAD (276 atoms): 13,488 s on 16 vCPUs (AMD EPYC).", "anneals by molecular dynamics, and relaxations with a learned potential, and not DFT, 10 runs (126 to 236 atoms): 108 to 152 s each on one shared H100.", "relaxations with a learned potential, and not DFT, 10 runs (126 to 236 atoms): 2 to 4 s each on one shared H100.", "rev-vdW-DF2 relaxation of a slab in our DFT code, 43 runs (116 to 236 atoms): 73 to 1,151 s each on 16 vCPUs (AMD EPYC, Intel Xeon).", "rev-vdW-DF2 single point on a slab in our DFT code, with a search for lower electronic states, 12 runs (116 to 236 atoms): 57 to 589 s each on 16 vCPUs (AMD EPYC, Intel Xeon).", "r²SCAN+rVV10 single point on a slab in our DFT code, with a search for lower electronic states, 11 runs (116 to 236 atoms): 122 to 225 s each on 16 vCPUs (AMD EPYC).", "optB88-vdW single point on a slab in our DFT code, with a search for lower electronic states, 11 runs (116 to 236 atoms): 43 to 73 s each on 16 vCPUs (AMD EPYC).", "RPBE single point on a slab in our DFT code, with a search for lower electronic states, 11 runs (116 to 236 atoms): 32 to 66 s each on 16 vCPUs (AMD EPYC, Intel Xeon)."]}